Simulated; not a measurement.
{"formula": "NbSi2", "space_group": "P6_222", "property": "lattice thermal conductivity", "of": {"temperature_K": 300}, "method": {"name": "the phonons' Boltzmann equation with three-phonon, four-phonon and isotope scattering but none by electrons, and wave-like tunnelling between branches, on forces from r²SCAN", "program": "The DFT code, phono3py 4.13 and FourPhonon 1.3, with our own scripts for the force constants", "known_error": "In our test on six metals, against the lattice's part in published calculations that have the electrons' scattering, three came within 15% and three were about 2 to 4 times too high, and four carbides and nitrides that we checked for their high values were 4 to 9 times too high."}, "notes": ["The conductivity is a mean over directions, for the perfect lattice as it is at 0 K, whether or not that survives to this temperature.", "The force constants were fitted to the forces in 100 randomly displaced supercells, without the long-range forces of Born charges, which need a gap.", "In r²SCAN the crystal has no gap, or one of under 0.1 eV. Heat that electrons carry, which is most of a good metal's, is left out, and so is their scattering of phonons. In our test, InAs, InSb and black phosphorus, whose calculated gaps are under 0.1 eV, came within 13% of their measured conductivities. Cu, TiC and θ-TaN came within 15% of the lattice's part in published calculations that have that scattering, but W was 4 times as high. Al was about 2 to 3.5 times as high as published even without it.", "The strongest bonds set the cubic forces' share, which says little of a loosely held atom.", "The carriers' medians are weighted by the heat that each mode carries, and that of the free path needn't be the product of the other two. These medians follow whichever modes still carry the heat, so more scattering can raise them.", "Branches are counted from the lowest at each wavevector.", "The phonons' mesh has 1,089 wavevectors, and a listed mode's share of the heat is that of all its equivalent wavevectors together. The modes nearest Γ also stand for the longer waves that the mesh misses, so their shares, and those of the lowest frequencies, depend on the mesh.", "Tunnelling between branches is in the conductivity, and is left out of the shares of the heat and of the medians. Tunnelling isn't calculated again for any figure in grains, with one isotope or without four-phonon scattering.", "The grains' walls are taken to scatter every phonon.", "The heat capacity and the diffusivity too are the vibrations' alone.", "The supercells' electrons are smeared by 0.2 eV, which weakens any anomaly that comes from the Fermi surface.", "Wavevectors q are in the reciprocal axes of the conventional cell."], "caution": "Some of these results are doubtful; see the notes after them.", "values": {"conductivity_W_per_m_K": 24, "conductivity_by_axis_W_per_m_K": {"a": 22, "b": 22, "c": 27}, "isotopically_pure_conductivity_W_per_m_K": 24, "conductivity_in_100_nm_grains_W_per_m_K": 13, "lattice_thermal_diffusivity_mm2_per_s": 9.7, "isochoric_heat_capacity_MJ_per_m3_K": 2.46, "heat_carriers": {"median_free_path_nm": 70, "median_speed_km_per_s": 4.5, "median_lifetime_ps": 15, "percent_of_heat_capacity_that_carries_half_the_heat": 1.6}, "frequency_below_which_heat_is_carried_cm-1": {"50%": 119, "90%": 223}, "percent_of_heat_by_frequency_cm-1": {"0 to 50": 13, "50 to 100": 26, "100 to 150": 28, "150 to 200": 21, "200 to 250": 7, "250 to 300": 4, "over 300": 2}, "percent_of_heat_by_branch": {"1": 26, "2": 21, "3": 27, "4": 9, "5": 3, "6": 1, "7 to 27": 12}, "modes_that_carry_the_most_heat": [{"branch": 3, "at": "q = (1/11, 0, 1/9)", "equivalent_wavevectors": 12, "frequency_cm-1": 74, "speed_km_per_s": 7.8, "lifetime_ps": 42, "percent_of_heat": 5.8}, {"branch": 1, "at": "q = (1/11, 0, 0)", "equivalent_wavevectors": 6, "frequency_cm-1": 36, "speed_km_per_s": 5.0, "lifetime_ps": 110, "percent_of_heat": 3.8}, {"branch": 3, "at": "q = (1/11, 0, 0)", "equivalent_wavevectors": 6, "frequency_cm-1": 58, "speed_km_per_s": 7.8, "lifetime_ps": 34, "percent_of_heat": 2.9}, {"branch": 2, "at": "q = (0, 0, 1/9)", "equivalent_wavevectors": 2, "frequency_cm-1": 29, "speed_km_per_s": 4.9, "lifetime_ps": 240, "percent_of_heat": 2.1}, {"branch": 1, "at": "q = (1/11, 0, 1/9)", "equivalent_wavevectors": 12, "frequency_cm-1": 46, "speed_km_per_s": 4.9, "lifetime_ps": 37, "percent_of_heat": 2.0}, {"branch": 3, "at": "q = (1/11, 0, 2/9)", "equivalent_wavevectors": 12, "frequency_cm-1": 110, "speed_km_per_s": 7.6, "lifetime_ps": 20, "percent_of_heat": 2.0}, {"branch": 2, "at": "q = (1/11, 0, 1/9)", "equivalent_wavevectors": 12, "frequency_cm-1": 49, "speed_km_per_s": 5.2, "lifetime_ps": 30, "percent_of_heat": 1.9}, {"branch": 3, "at": "q = (0, 0, 1/9)", "equivalent_wavevectors": 2, "frequency_cm-1": 50, "speed_km_per_s": 8.8, "lifetime_ps": 63, "percent_of_heat": 1.8}], "heat_capacity_weighted_anharmonic_linewidth_percent_of_frequency": 0.26, "cubic_forces_at_classical_thermal_displacements_percent_of_harmonic": 13, "four_phonon_percent_of_heat_carrying_phonons_scattering": 5, "tunnelling_percent_of_conductivity": 1}, "measured": ["Measured: thermal conductivity 16.6 W/(m K) (293 K)."], "structure": {"cell": {"a": 4.796, "c": 6.579}, "sites": [["Nb", "3c", 0.5, 0, 0], ["Si", "6i", 0.1584, 0.3168, 0]], "relaxed_in": "r²SCAN", "starting_structure": "a measured one from the Crystallography Open Database"}, "ground_state": {"method": "r²SCAN", "program": "dft", "energy_above_hull_meV_per_atom": 0, "magnetic_order": "none"}, "notes_on_the_results": {"notes": ["Its phonons live so long that scattering by electrons, which is left out, may well dominate. So the conductivity may be several times too high, and fall too fast with temperature.", "The conductivity would be 7% higher without four-phonon scattering, and unchanged in the relaxation-time approximation.", "Our own correction for the longest sound waves, which phono3py's mesh samples poorly, gives 10% of the conductivity.", "A separate calculation of its harmonic spectrum, by frozen waves, found no imaginary mode at its own wavevectors."]}, "run_times": {"this_property": ["Drawing of randomly displaced supercells: 1 s on 4 vCPUs (AMD EPYC).", "r²SCAN single point, 100 runs: from 6 s (27 atoms, 45 k-points) to 69 s (45 atoms, 84 k-points) on 16 vCPUs, summing to 28 min.", "r²SCAN single point, 4 runs (27 atoms, 3×3×3 k-mesh): 13 to 14 s each on 4 vCPUs (AMD EPYC), summing to 55 s.", "phono3py and FourPhonon, phonon Boltzmann transport with three-phonon scattering and randomly sampled four-phonon processes, after a fit of force constants to given forces (9 atoms, 1,089 three-phonon q-points): 2.1 min on 16 vCPUs (AMD EPYC).", "Together these used 8.2 vCPU-hours."]}}